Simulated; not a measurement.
{"formula": "Gd3Ag2Al7", "space_group": "R-3m", "property": "Mössbauer parameters", "of": {"nucleus": "155Gd"}, "method": {"name": "r²SCAN", "program": "dft", "known_error": "In our tests its isomer shifts missed 17 measured ones by 0.02 mm/s on average, of a range of 0.7."}, "notes": ["The parameters are for atoms at rest. Velocities are for the γ ray of 86.5 keV. The coupling is eQVzz, for the ground level's tabulated quadrupole moment Q of +1270 mb (Stone, IAEA, INDC(NDS)-0833, 2021). A site's number counts its element's sites in the structure's order.", "The isomer shift is against a source in SmPd₃, from the density at the nucleus by a straight line that is fitted to the measured shifts of 17 sites. Thirteen of those sites are in closely related silicides, and none is in an oxide. In our tests on three metals, Vzz was 0.4 to 1.6 times the measured one.", "Spin–orbit coupling is left out, which can move the gradients at and beside Gd. In our tests it moved some heavy elements' by next to nothing, and Bi's in Bi₂Se₃ by over half.", "The gradients are those of the magnetic state, whose order, uneven filling of the orbitals or slight distortion can give a site a gradient or an asymmetry that the structure's symmetry forbids.", "The remaining notes are on the crystal's structure and ground state.", "r²SCAN can choose the wrong magnetic order in a metal."], "caution": "The crystal's structure or ground state is in some doubt; see the notes after the results.", "values": {"sites": {"Gd1": {"isomer_shift_mm_per_s": 0.58, "quadrupole_coupling_mm_per_s": 1.53, "Vzz_1e21_V_per_m2": 3.47, "asymmetry": 0, "Vzz_axis": "along c"}, "Gd2": {"isomer_shift_mm_per_s": 0.43, "quadrupole_coupling_mm_per_s": 0.38, "Vzz_1e21_V_per_m2": 0.86, "asymmetry": 0, "Vzz_axis": "along c"}}, "mean_isomer_shift_mm_per_s": 0.48}, "structure": {"cell": {"a": 5.564, "c": 26.307}, "sites": [["Gd", "3a", 0, 0, 0], ["Gd", "6c", 0, 0, 0.1425], ["Ag", "6c", 0, 0, 0.3356], ["Al", "3b", 0, 0, 0.5], ["Al", "18h", 0.1632, 0.8368, 0.2504]], "relaxed_in": "r²SCAN", "starting_structure": "a measured one from the Crystallography Open Database"}, "ground_state": {"method": "r²SCAN", "program": "dft", "energy_above_hull_meV_per_atom": 0, "magnetic_order": "ferromagnetic", "kind_of_order_is_decided_in_this_method": false}, "notes_on_the_results": {"notes": ["No hyperfine field is given, since in our tests at Eu and Gd its contact part was 3 to 8 times the whole measured field.", "The remaining notes are on the crystal's structure and ground state.", "The magnetic order is undecided, since the lowest states are too close to rank with confidence."]}, "run_times": {"this_property": ["r²SCAN single point with electric field gradients, 2 runs (12 atoms, spin-polarised): 18 s (392 k-points) and 32 s (864 k-points) on 16 vCPUs (AMD EPYC)."]}}